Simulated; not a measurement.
{"formula": "Pt3AgB", "space_group": "Imm2", "property": "Bader charges", "method": {"name": "r²SCAN, with Bader's analysis of the density", "program": "our DFT code", "known_error": "In our tests on over 100 crystals, our DFT code's and VASP's mean charges of an element differed by 0.01 e in the median, and by about 0.3 e at most, in perchlorates, where our DFT code's match a calculation with all the electrons."}, "notes": ["A Bader charge is not an oxidation state: in a salt it's usually smaller, and in an alloy it also counts how the atoms share the space.", "Our own script averages the atoms' charges, and gives any maximum of the density on a bond between two like atoms of a non-metal or metalloid to those atoms.", "Electrons between the atoms, as in an electride, count as an atom's unless the density has a maximum there.", "The values leave out spin–orbit coupling."], "caution": "The crystal's structure or ground state is in some doubt; see the notes after the results.", "structure": {"cell": {"a": 2.775, "b": 5.541, "c": 9.299}, "sites": [["Pt", "2a", 0, 0, 0], ["Pt", "4d", 0, 0.2555, 0.2709], ["Ag", "2a", 0, 0, 0.5342], ["B", "2b", 0, 0.5, 0.6797]], "relaxed_in": "r²SCAN", "starting_structure": "a calculated one from the Alexandria database"}, "values": {"mean_charges_e": {"Pt": -0.28, "Ag": 0.34, "B": 0.49}, "mean_basin_volumes_Å3": {"Pt": 16.8, "Ag": 15.3, "B": 5.6}}, "ground_state": {"method": "r²SCAN", "program": "our DFT code", "energy_above_hull_meV_per_atom": 10, "magnetic_order": "none"}, "notes_on_the_results": {"notes": ["The remaining notes are on the crystal's structure and ground state.", "The crystal lies 10 meV per atom above another structure of this formula, one from OQMD in space group C2/m."]}, "run_times": {"this_property": ["Our DFT code, r²SCAN single point with Bader charges (5 atoms, 1,296 k-points): 22 s on 4 vCPUs (AMD EPYC)."]}}